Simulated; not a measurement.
{"formula": "CaRu2GeSi", "space_group": "I4mm", "property": "electric field gradients and quadrupole couplings", "method": {"name": "r²SCAN", "program": "dft", "known_error": "In our tests on 74 crystals, 83 quadrupole couplings of various elements lay typically 10% from the measured ones, and within 25% four times in five, though small ones can be far off."}, "notes": ["The gradients are for atoms at rest. Vzz is the tensor's principal value of largest size. A coupling is the size of eQVzz/h, for the isotope's tabulated quadrupole moment Q (Stone, IAEA, INDC(NDS)-0833, 2021)."], "caution": "Some of these results are doubtful; see the notes after them.", "structure": {"cell": {"a": 4.219, "c": 9.787}, "sites": [["Ca", "2a", 0, 0, 0], ["Ru", "4b", 0, 0.5, 0.2464], ["Ge", "2a", 0, 0, 0.3708], ["Si", "2a", 0, 0, 0.6403]], "relaxed_in": "r²SCAN", "starting_structure": "a calculated one from the Open Quantum Materials Database"}, "values": {"sites": {"Ca": {"Vzz_1e21_V_per_m2": -3.62, "asymmetry": 0.0, "Vzz_axis": "along c (towards a neighbouring Si)", "isotope": "43Ca", "quadrupole_coupling_size_MHz": 3.57, "highest_NQR_line_MHz": 0.764}, "Ru": {"Vzz_1e21_V_per_m2": 8.33, "asymmetry": 0.23, "isotope": "101Ru", "quadrupole_coupling_size_MHz": 92.7, "highest_NQR_line_MHz": 27.5}, "Ge": {"Vzz_1e21_V_per_m2": 5.29, "asymmetry": 0.0, "isotope": "73Ge", "quadrupole_coupling_size_MHz": 25.1, "highest_NQR_line_MHz": 4.18}, "Si": {"Vzz_1e21_V_per_m2": 3.8, "asymmetry": 0.0}}}, "ground_state": {"method": "r²SCAN", "program": "dft", "energy_above_hull_meV_per_atom": 0, "magnetic_order": "none"}, "notes_on_the_results": {"notes": ["At Ru, Ge and Si, a coarser mesh of k-points may change the gradient by up to a quarter, or by 0.04 × 10²¹ V/m² where it is small."]}, "run_times": {"this_property": ["r²SCAN single point with electric field gradients, 2 runs (5 atoms): 19 s (2,025 k-points) and 38 s (4,800 k-points) on 4 vCPUs (AMD EPYC)."]}}